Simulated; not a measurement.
{"formula": "NiCuIn4", "space_group": "I4/mcm", "property": "orbital make-up of the electronic states", "method": {"name": "r²SCAN, with Löwdin's projections of the states", "program": "our DFT code", "known_error": "In our tests on 61 crystals, our DFT code and VASP agreed within 0.05 eV on a centre and 1 point on a share nine times in ten, but another choice of orbitals often changes a share by 10 to 60% of itself, and typically moves a centre by 0.1 eV, or by 0.3 for an early metal's d and 0.7 for a metal's p."}, "notes": ["Our DFT code projects the states on free atoms' orbitals, made orthogonal by Löwdin's method, and our own script averages over energy, so counts and shares are approximate.", "A shell's centre is the mean energy of the middle 80% of its filled states, over all its element's atoms, and its marks are the means around their 10% and 90% points. Its count includes its share of the bonds, so a formally empty shell has one too.", "Energies are from the Fermi level, and states are counted down to −12 eV, or −17 for In 5s and In 5p. A shell may have gaps between its marks, so its centre is a mean and needn't be a level. Weight in a distant band can pull a mark far out, and the centre too.", "Densities of states are of both spins, and are converged to about 5%, except beside narrow peaks and in dips. Those at the Fermi level are averaged over about 0.1 eV, so beside a steep edge they take in its tail.", "The rest of the states lies in shells that aren't named, such as most elements' outer s, or in no orbital, as between the atoms. Most metals' empty p shells aren't projected on, so their neighbours' counts and shares take in part of that weight.", "These states are calculated without spin–orbit coupling, which would split In 5p."], "structure": {"cell": {"a": 6.304, "c": 11.664}, "sites": [["Ni", "4a", 0, 0, 0.25], ["Cu", "4c", 0, 0, 0], ["In", "16l", 0.1824, 0.6824, 0.1306]], "relaxed_in": "r²SCAN", "starting_structure": "a calculated one from the Alexandria database"}, "values": {"filled_shells": {"Ni 3d": {"electrons_per_atom": 9.0, "centre_eV": -1.91, "lower_mark_eV": -3.1, "upper_mark_eV": -0.9}, "Cu 3d": {"electrons_per_atom": 9.7, "centre_eV": -3.5, "lower_mark_eV": -4.3, "upper_mark_eV": -2.6}, "In 5s": {"electrons_per_atom": 1.2, "centre_eV": -5.59, "lower_mark_eV": -9.1, "upper_mark_eV": -1.5}, "In 5p": {"electrons_per_atom": 2.1, "centre_eV": -3.71, "lower_mark_eV": -8.1, "upper_mark_eV": -0.7}}, "states_at_the_fermi_level_per_eV_per_atom": 0.36, "mean_states_per_eV_per_atom_in_ranges_from_the_fermi_level": {"−1.5 to 0 eV": 0.55, "−0.3 to 0 eV": 0.37, "0 to 0.3 eV": 0.34, "0 to 1.5 eV": 0.35}, "shares_at_the_fermi_level_percent": {"In 5p": 53, "Ni 3d": 19, "In 5s": 17, "Cu 3d": 4, "the rest": 7}, "states_at_the_fermi_level_per_eV_per_atom_of_its_element": {"Ni 3d": 0.42, "Cu 3d": 0.085, "In 5s": 0.091, "In 5p": 0.29}}, "ground_state": {"method": "r²SCAN", "program": "our DFT code", "energy_above_hull_meV_per_atom": 63, "magnetic_order": "none"}, "notes_on_the_results": {"notes": ["Within 1.5 eV of the Fermi level the density of states, per eV and atom and averaged over about 0.1 eV, is highest (0.82) at the lower end of that range. Within 1.5 eV of the Fermi level it is lowest (0.32) at +0.40 eV."]}, "run_times": {"this_property": ["Our DFT code, r²SCAN single point with density of states (12 atoms, 7×7×7 k-mesh, 12×12×12 k-mesh for the density of states): 23 s on 16 vCPUs (AMD EPYC)."]}}